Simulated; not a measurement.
{"formula": "NbRhZn", "space_group": "P6_3/mmc", "property": "relaxed structure and formation energy", "method": {"name": "r²SCAN", "program": "dft", "known_error": "On alloys and other crystals with few anions or none in our tests, it missed measured formation enthalpies by 0.05 eV per atom and volumes by 1.5% on average. Its competing phases and elements may have used any of our builds. Put on one zero, their energies agreed within 0.13 meV per atom in nine of ten, but about one magnetic run in fifty ended in another state."}, "notes": ["A learned potential took the relaxation's first steps, and DFT finished it. No distortion of lower symmetry was looked for, except any that an order of spins or orbitals brings, so the crystal may be unstable against one.", "The hull is built from a list of measured and predicted phases of these elements, in the same method. Most of those were relaxed by a learned potential and then loosely by DFT, which in a few left the potential's cell as it was.", "In our tests the cohesive energies of 22 transition metals missed by 0.4 eV per atom on average, and a compound carries its elements' errors in proportion.", "The states at the Fermi level are averaged over about 0.1 eV.", "The formation energy is relative to bcc Nb, fcc Rh and hcp Zn.", "Our list of phases has no other structure of this formula, so none was compared."], "values": {"formation_energy_eV_per_atom": -0.415, "energy_above_hull_meV_per_atom": 48, "cohesive_energy_eV_per_atom": 4.86, "band_gap_eV": 0.0, "states_at_fermi_level_per_eV_per_atom": 0.76, "unenhanced_sommerfeld_coefficient_mJ_per_K2_per_mol_of_atoms": 1.8, "density_g_per_cm3": 9.73, "volume_Å3_per_atom": 14.86, "magnetic_order": "none", "dimensions_of_bonding": 3, "is_polar": false, "nearest_neighbours_Å": {"Rh–Zn": 2.54, "Nb–Nb": 2.66}, "neighbours": {"Nb": "2 Nb at 2.66 Å, 6 Zn at 2.87 Å and 6 Rh at 2.87 Å", "Rh": "5 Zn (3 at 2.54 and 2 at 2.66 Å) and 6 Nb at 2.87 Å", "Zn": "5 Rh (3 at 2.54 and 2 at 2.66 Å) and 6 Nb at 2.87 Å"}, "shortest_distances_of_other_pairs_Å": {"Rh–Rh": 3.68, "Zn–Zn": 3.68}, "lowest_mixture_of_other_formulas": [{"formula": "NbRh2Zn", "space_group": "I4/mmm", "share_of_atoms": 0.606, "formation_energy_eV_per_atom": -0.595, "structure_is_from": "OQMD"}, {"formula": "NbZn2", "space_group": "P6_3/mmc", "share_of_atoms": 0.273, "formation_energy_eV_per_atom": -0.232, "structure_is_from": "the Materials Project"}, {"formula": "Nb3Rh", "space_group": "Pm-3n", "share_of_atoms": 0.121, "formation_energy_eV_per_atom": -0.315, "structure_is_from": "the Materials Project"}], "energy_above_that_mixture_meV_per_atom": 48}, "structure": {"cell": {"a": 4.399, "c": 5.319}, "sites": [["Nb", "2a", 0, 0, 0], ["Rh", "2c", "1/3", "2/3", 0.25], ["Zn", "2d", "1/3", "2/3", 0.75]], "relaxed_in": "r²SCAN", "before_relaxation": {"source": "a calculated one from the Alexandria database", "space_group": "Pnma", "cell": {"a": 5.371, "b": 4.447, "c": 7.7}, "sites": [["Nb", "4c", 0.0047, 0.25, 0.2384], ["Rh", "4c", 0.2382, 0.25, 0.9158], ["Zn", "4c", 0.2299, 0.25, 0.5823]]}}, "notes_on_the_results": {"notes": ["The crystal's relaxation began in space group Pnma with 12 atoms in the primitive cell, and ended within 0.03 Å of the higher symmetry of space group P6_3/mmc.", "No lower state came from starting with parallel or opposed spins. The first, coarse run had moments, which died in the relaxation."]}, "run_times": {"relaxation_and_ground_state": ["The learned potential PET-MAD, first guess at the structure, which DFT may not use (12 atoms): 13 s on 4 vCPUs (Intel Xeon).", "r²SCAN single point, 19 runs: from 6 s (6 atoms, 8×8×8 k-mesh, light settings) to 46 s (12 atoms, 180 k-points, spin-polarised, light settings) on 4 vCPUs (Intel Xeon), summing to 6.8 min.", "r²SCAN single point, 4 runs (spin-polarised, light settings): from 11 s (12 atoms, 180 k-points) to 34 s (24 atoms, 96 k-points) on 16 vCPUs (Intel Xeon), summing to 97 s.", "r²SCAN relaxation, 6 runs: from 5 s (6 atoms, 567 k-points, spin-polarised, 4 steps) to 28 s (12 atoms, 490 k-points, 6 steps) on 16 vCPUs, summing to 1.8 min.", "r²SCAN single point with band energies (6 atoms, 648 k-points, bands at 209 k-points): 15 s on 4 vCPUs (Intel Xeon).", "Together these used 83 vCPU-minutes."]}}